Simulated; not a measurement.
{"material": "P-6m2 NbN(10-10) on Pm-3m FeNi₃(110)", "family": "joints between two conductors", "design": {"substrate": "FeNi3", "film": "NbN P-6m2", "fit": 1}, "method": "One abrupt interface between two stoichiometric slabs in vacuum, at 0 K, with the film strained to the substrate. Indices are on the axes of each space group's standard setting. Each crystal was relaxed beforehand in r²SCAN+rVV10 in VASP. The learned potential PET-MAD ranked its faces and endings, and with D3 chose the arrangement, and but for magnetic metals and some other magnets set the film's thinning and inner displacements and each slab's far face, which DFT holds as they are. r²SCAN+rVV10 in our DFT code (PAW, 480 eV, dipole correction) relaxed up to 6 Å on each side of the interface, and the same atoms of each slab alone, for up to three pairs of endings. The values are those of the pair with the highest work of separation less the cost of its two cuts, which is the potential's less what the bare slabs gain in DFT.", "check_against_measurements": {"summary": "The works were compared with published values for 30 pairs. The 6 pairs of solid elements, whose values rest on estimated surface energies, were 0.27 J/m² off (root mean square), but the 24 of a metal on a carbide, nitride or boride, mostly measured as liquid drops and then raised by 28% (the median by which the solid metals' calculated surface energies exceed their liquids' measured surface tensions), were 1.3 J/m² too high on average, and their differences hardly beat predicting none (1.15 against 1.26 J/m²). The work functions of 41 faces, nearly all of elements, were 0.31 eV off, and 0.11 eV too low on average. Works between other compounds, and the distance, are unchecked. About a fifth of the library was added after this comparison: most of its magnets, ordered alloys and semimetals, every crystal of over 24 atoms, and those with Pr, Nd or a noble gas.", "properties": {"work of separation": {"bar": "missed, with an error in a change of 1.18 J/m², against a bar of 0.45 and 1.44 for predicting no change", "least_change_taken_as_resolved": "1.45 J/m²"}, "contact potential": {"bar": "missed, with an error in a change of 0.41 eV, against a bar of 0.30 and 0.82 for predicting no change", "least_change_taken_as_resolved": "0.45 eV"}}}, "warnings": ["Nothing tests how far the two crystals would react in time, or whether this interface could be grown. Other faces, endings or oxygen contents can give very different values."], "caution": "Some of these results are doubtful; see the notes after them.", "substrate": {"formula": "FeNi3", "space_group": "Pm-3m", "lattice_lengths_A": [3.505, 3.505, 3.505], "face": "(110)", "cells_in_the_ending": 1, "outer_planes_before_relaxing": "FeNi, Ni₂ at 1.2 Å, FeNi at 2.5 Å", "on_the_relaxed_bare_face": "each element's outermost atom lies at a depth of 0.0 Å for Fe and 0.0 Å for Ni", "bare_work_function_eV": 4.14}, "film": {"formula": "NbN", "space_group": "P-6m2", "lattice_lengths_A": [2.948, 2.948, 2.873], "face": "(10-10)", "cells_in_the_ending": 1, "outer_planes_before_relaxing": "N, Nb at 0.9 Å, N at 2.6 Å", "on_the_relaxed_bare_face": "each element's outermost atom lies at a depth of 0.0 Å for N and 0.6 Å for Nb", "note": "The lattice lengths are the unstrained crystal's, and the bare levels the strained film's.", "bare_work_function_eV": 5.45}, "fit": "6 cells of NbN(10-10) on 3 of FeNi₃(110), with [1-210] along [1-11], in 52.1 Å² and 120 atoms; the film is strained by +2.9% and −0.4% in the plane and −0.7% along its normal", "values": {"work_of_separation_J_per_m2": 2.72, "shortest_distance_across_A": 1.84, "contact_potential_eV": 1.32}, "standard_errors": {}, "definitions": {"work_of_separation_J_per_m2": "The energy to part the interface into two relaxed slabs, with the film still strained.", "shortest_distance_across_A": "The shortest distance between an atom of the substrate and one of the film.", "contact_potential_eV": "The film's work function less the substrate's, on the bare faces that join."}, "search": ["the learned potential PET-MAD, with D3's dispersion, relaxed 32 placings of 2 pairs of endings, and has a work of separation of 3.71 J/m² for this one", "FeNi₃ ends, before relaxing and in one cell of its face, in FeNi, Ni₂ at 1.2 Å, FeNi at 2.5 Å", "NbN ends, before relaxing and in one cell of its face, in N, Nb at 0.9 Å, N at 2.6 Å", "the potential has no spin, and was given Cr in place of Fe", "in the search, ferromagnetic FeNi₃ kept its bulk's structure throughout"], "other_endings": ["1 more pair of endings gave no result in DFT"], "bonding": "shortest distance across 1.84 Å (N–Ni, the film's atom first); contacts within 1.17 times their covalent radii and 0.7 Å of both atoms' shortest: N–Ni 5.8 per nm² at 1.84–1.96 Å, N–Fe 3.8 per nm² at 2.16–2.17 Å, Nb–Fe 7.7 per nm² at 2.60–2.80 Å", "structure": {"cell_A": [[3.505, 4.956, 0.0], [-7.009, 4.956, 0.0], [0.0, 0.0, 38.4]], "symbols": "Ni Ni Fe Ni Ni Ni Fe Ni Ni Ni Fe Ni Ni Ni Fe Ni Ni Ni Fe Ni Ni Ni Fe Ni Ni Ni Fe Ni Ni Ni Fe Ni Ni Ni Fe Ni Ni Ni Fe Ni Ni Ni Fe Ni Ni Ni Fe Ni Ni Ni Fe Ni Ni Ni Fe Ni Ni Ni Fe Ni Nb N Nb N Nb N Nb N Nb N Nb N Nb N Nb N Nb N Nb N Nb N Nb N Nb N Nb N Nb N Nb N Nb N Nb N Nb N Nb N Nb N Nb N Nb N Nb N Nb N Nb N Nb N Nb N Nb N Nb N", "substrate_atoms": 60, "positions_from_the_learned_potential_A": [[-5.26, 3.72, 7.39], [-1.75, 6.2, 7.39], [-3.5, 4.96, 8.62], [-3.5, 7.43, 8.62], [-1.75, 6.2, 9.86], [-5.26, 3.72, 9.86], [-3.5, 7.43, 11.1], [-3.5, 4.96, 11.1], [-1.75, 8.67, 12.34], [-1.75, 6.2, 12.34], [-3.5, 4.96, 13.58], [-3.5, 7.43, 13.58], [-1.75, 6.2, 14.82], [-5.26, 3.72, 14.82], [-3.5, 7.43, 16.06], [-3.5, 4.96, 16.06], [-5.26, 3.72, 17.3], [-1.75, 6.2, 17.3], [-3.5, 4.96, 18.54], [-3.5, 7.43, 18.54], [1.75, 3.72, 7.39], [-5.26, 6.2, 7.39], [0.0, 0.0, 8.62], [-0.0, 2.48, 8.62], [-5.26, 6.2, 9.86], [1.75, 3.72, 9.86], [0.0, 2.48, 11.1], [0.0, 0.0, 11.1], [1.75, 3.72, 12.34], [-5.26, 6.2, 12.34], [0.0, 0.0, 13.58], [0.0, 2.48, 13.58], [-5.26, 6.2, 14.82], [1.75, 3.72, 14.82], [-0.0, 2.48, 16.06], [0.0, 0.0, 16.06], [1.75, 3.72, 17.3], [-5.26, 6.2, 17.3], [0.0, 0.0, 18.54], [-0.0, 2.48, 18.54], [-1.75, 3.72, 7.39], [-1.75, 1.24, 7.39], [-0.0, 4.96, 8.62], [0.0, 7.43, 8.62], [-1.75, 1.24, 9.86], [-1.75, 3.72, 9.86], [-0.0, 7.43, 11.1], [-0.0, 4.96, 11.1], [-1.75, 3.72, 12.34], [-1.75, 1.24, 12.34], [-0.0, 4.96, 13.58], [-0.0, 7.43, 13.58], [-1.75, 1.24, 14.82], [-1.75, 3.72, 14.82], [0.0, 7.43, 16.06], [-0.0, 4.96, 16.06], [-1.75, 3.72, 17.3], [-1.75, 1.24, 17.3], [-0.0, 4.96, 18.54], [0.0, 7.43, 18.54], [1.46, 2.07, 31.01], [-0.58, 1.66, 30.23], [0.58, 0.83, 28.53], [2.04, 5.38, 27.69], [1.46, 2.07, 25.99], [-0.58, 1.66, 25.15], [0.59, 0.83, 23.45], [2.04, 5.39, 22.62], [-3.8, 9.48, 20.98], [-0.55, 1.53, 20.09], [3.21, 4.55, 31.01], [1.17, 4.14, 30.23], [2.34, 3.31, 28.53], [0.29, 2.9, 27.69], [3.21, 4.55, 25.99], [1.17, 4.14, 25.15], [2.33, 3.3, 23.46], [0.29, 2.88, 22.58], [1.45, 2.06, 20.83], [1.1, 4.2, 20.16], [-0.88, 3.73, 31.01], [-2.92, 3.31, 30.23], [-1.75, 2.48, 28.53], [-0.29, 7.03, 27.69], [-0.88, 3.72, 25.99], [-2.92, 3.31, 25.15], [-1.75, 2.48, 23.44], [-0.29, 7.04, 22.58], [0.88, 6.2, 20.84], [-2.96, 3.43, 20.09], [0.88, 6.2, 31.01], [-1.17, 5.79, 30.23], [0.0, 4.96, 28.53], [-2.04, 4.55, 27.69], [0.88, 6.2, 25.99], [-1.17, 5.79, 25.15], [0.0, 4.96, 23.44], [-2.04, 4.54, 22.62], [-0.88, 3.72, 20.85], [-1.1, 5.72, 20.16], [-3.21, 5.38, 31.01], [-5.26, 4.96, 30.23], [-4.09, 4.14, 28.53], [-2.63, 8.68, 27.69], [-3.21, 5.37, 25.99], [-5.25, 4.96, 25.15], [-4.09, 4.13, 23.45], [-2.61, 8.68, 22.64], [-1.45, 7.86, 20.84], [-5.25, 4.96, 20.13], [-1.46, 7.86, 31.01], [-3.5, 7.44, 30.23], [-2.34, 6.61, 28.53], [-4.38, 6.2, 27.69], [-1.46, 7.85, 25.99], [-3.5, 7.44, 25.15], [-2.32, 6.62, 23.46], [-4.4, 6.2, 22.64], [-3.2, 5.39, 20.97], [-3.5, 7.44, 20.36]], "relaxed_positions_A": [[-5.26, 3.72, 7.39], [-1.75, 6.2, 7.39], [-3.5, 4.96, 8.62], [-3.5, 7.43, 8.62], [-1.75, 6.2, 9.86], [-5.26, 3.72, 9.86], [-3.5, 7.43, 11.1], [-3.5, 4.96, 11.1], [-1.75, 8.67, 12.34], [-1.75, 6.2, 12.34], [-3.5, 4.96, 13.58], [-3.5, 7.43, 13.57], [-1.75, 6.19, 14.81], [-5.25, 3.72, 14.8], [-3.51, 7.43, 16.04], [-3.52, 4.95, 16.05], [-5.28, 3.65, 17.24], [-1.76, 6.17, 17.29], [-3.69, 4.86, 18.49], [-3.51, 7.43, 18.54], [1.75, 3.72, 7.39], [-5.26, 6.2, 7.39], [0.0, 0.0, 8.62], [0.0, 2.48, 8.62], [-5.26, 6.2, 9.86], [1.75, 3.72, 9.86], [0.0, 2.48, 11.1], [0.0, 0.0, 11.1], [1.75, 3.72, 12.34], [-5.26, 6.2, 12.34], [-0.0, 0.0, 13.58], [-0.0, 2.48, 13.58], [-5.26, 6.2, 14.8], [1.75, 3.72, 14.81], [0.0, 2.49, 16.09], [0.01, 0.0, 16.05], [1.76, 3.74, 17.29], [-5.23, 6.26, 17.23], [0.18, 0.1, 18.49], [-0.02, 2.48, 18.54], [-1.75, 3.72, 7.39], [-1.75, 1.24, 7.39], [0.0, 4.96, 8.62], [0.0, 7.43, 8.62], [-1.75, 1.24, 9.86], [-1.75, 3.72, 9.86], [0.0, 7.43, 11.1], [0.0, 4.96, 11.1], [-1.75, 3.72, 12.34], [-1.75, 1.24, 12.34], [-0.0, 4.96, 13.59], [0.0, 7.43, 13.58], [-1.75, 1.24, 14.81], [-1.75, 3.72, 14.81], [-0.0, 7.42, 16.09], [-0.0, 4.96, 16.08], [-1.74, 3.71, 17.28], [-1.76, 1.24, 17.28], [0.0, 4.96, 18.61], [0.02, 7.43, 18.54], [1.46, 2.07, 31.07], [-0.58, 1.66, 30.28], [0.58, 0.83, 28.59], [2.04, 5.37, 27.74], [1.46, 2.07, 26.04], [-0.58, 1.66, 25.2], [0.59, 0.83, 23.51], [2.05, 5.38, 22.68], [-3.8, 9.49, 20.99], [-0.54, 1.64, 20.23], [3.21, 4.55, 31.07], [1.17, 4.14, 30.28], [2.34, 3.31, 28.59], [0.29, 2.9, 27.74], [3.21, 4.55, 26.04], [1.17, 4.14, 25.2], [2.33, 3.31, 23.51], [0.29, 2.89, 22.66], [1.46, 2.06, 20.95], [1.1, 4.16, 20.29], [-0.88, 3.72, 31.07], [-2.92, 3.31, 30.28], [-1.75, 2.48, 28.59], [-0.29, 7.03, 27.74], [-0.88, 3.72, 26.04], [-2.92, 3.31, 25.2], [-1.75, 2.48, 23.51], [-0.29, 7.03, 22.66], [0.88, 6.21, 20.96], [-2.96, 3.33, 20.23], [0.88, 6.2, 31.07], [-1.17, 5.79, 30.28], [0.0, 4.96, 28.59], [-2.04, 4.55, 27.74], [0.88, 6.2, 26.04], [-1.17, 5.79, 25.2], [0.0, 4.96, 23.51], [-2.04, 4.54, 22.67], [-0.88, 3.71, 20.96], [-1.1, 5.76, 20.29], [-3.21, 5.38, 31.07], [-5.26, 4.96, 30.28], [-4.09, 4.14, 28.59], [-2.63, 8.68, 27.74], [-3.21, 5.37, 26.04], [-5.25, 4.96, 25.2], [-4.09, 4.14, 23.51], [-2.62, 8.68, 22.69], [-1.45, 7.86, 20.95], [-5.25, 4.96, 20.28], [-1.46, 7.85, 31.07], [-3.5, 7.44, 30.28], [-2.34, 6.61, 28.59], [-4.38, 6.2, 27.74], [-1.46, 7.85, 26.04], [-3.5, 7.44, 25.2], [-2.33, 6.62, 23.51], [-4.38, 6.2, 22.69], [-3.2, 5.39, 20.99], [-3.5, 7.44, 20.38]], "largest_force_eV_per_A": 0.278}, "notes_on_the_results": {"warnings": ["Relaxation hadn't settled in the joined cell (0.28 eV/Å)."]}, "run_times": ["structure search with the learned potential PET-MAD and D3 (120 atoms): 244 s on 16 vCPUs (AMD EPYC).", "r²SCAN+rVV10 relaxation of a slab in our DFT code, 5 runs (120 atoms): 5,932 to 17,420 s each on 16 vCPUs (AMD EPYC, Intel Xeon).", "r²SCAN+rVV10 single point of a slab in our DFT code (120 atoms): 8,314 s on 60 vCPUs (Intel Xeon).", "r²SCAN+rVV10 relaxation of a slab in our DFT code, 3 runs (60 atoms): 62 to 200 s each on 16 vCPUs (AMD EPYC).", "r²SCAN+rVV10 single point of a slab in our DFT code, 3 runs (60 atoms): 62 to 342 s each on 16 vCPUs (AMD EPYC, Intel Xeon).", "r²SCAN+rVV10 single point of a slab in our DFT code, with no result: 14,571 s on 60 vCPUs (Intel Xeon)."]}